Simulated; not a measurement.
{"step": "CH3CH2I* → CH2CH2I* + H*", "covered_by": "Cl*, 10 in the cell, or 8.9 a nm²", "face": "Mo(110)", "about": "Part of a network of reactions for the thermal atomic layer deposition of Mo on itself. The slab was cut from the crystal at rev-vdW-DF2's lattice (a = 3.149 Å), and is 6.7 Å thick, with its lowest 50% of atoms held. In rev-vdW-DF2's tests of this slab with Cl, CO and an adatom, a finer k-mesh than the energies' moved an energy of adsorption by up to 0.03 eV (1.5%), a wider cell (where the site was the same) by 0.02 eV (0.8%), and more held layers by 0.02 eV (0.9%), where the percentages are of those energies' mean size. ", "method": "Plane-wave PAW DFT in our DFT code. rev-vdW-DF2 made the structures and vibrations, from starts that learned potentials proposed, and r²SCAN+rVV10, optB88-vdW and RPBE are single points on those structures. optB88-vdW is close kin to rev-vdW-DF2, so their agreement shows little. RPBE has no dispersion, so it binds large fragments too weakly, to the slab and to each other. A star marks what is adsorbed. Energies are electronic, with no zero-point energy unless they say so. PET-MAD ran with D3 dispersion. The slab is Mo64, with its lowest 32 atoms held, in a cell of 1.12 nm² by 27.5 Å, with a dipole correction. Its k-mesh is 2×2 shifted for structures and 3×3 for energies, which are extrapolated from a Gaussian smearing of 0.2 eV. Each energy had a search for lower electronic states. rev-vdW-DF2's also tested for a magnet, and the other methods have spin only where it found one. In a bond or a structure the slab's atoms are marked (s) and the layer's (l), and z is from the slab's highest atom under the layer alone. Atoms count as bonded within 1.22 times the sum of their covalent radii plus 0.1 Å, and hollows of different stacking aren't told apart. Wavenumbers are with the slab held still, so by the reduced mass the stretch of a bond to one of its atoms is too low, by up to about half where that atom is much the lighter. The layer is held still too, so the stretch of a heavy atom's bond to one of its light atoms can be several times too low. The layer's copies are spectators, and whatever the equation names is added to them. Every structure has that same count, which stay whole on the slab but are arranged anew, and its energy is taken against the layer alone, as its own search arranged it, which needn't be the lowest way. What is added can squeeze the spectators into the rest of a small cell, which can cost more than on a wide face at this coverage. Only a metal atom that is added, bare or in a complex, may bond to spectators, and not if one of its ligands is their like. Any other bond to one counts as another species, and so as another step. Whether such a layer would form, or last at a process's temperature, isn't tested here. Each reactant and product is at its lowest found, in a cell of its own with the whole layer.", "the_layer_alone_in_rev-vdW-DF2": {"copies_by_their_bonds": {"Cl to 3 Mo": 10}}, "search": "The learned potential PET-MAD began 18 scans and 40 guesses with the bonds half made, tried tops in 112 further arrangements of the spectators, and refined the lowest. DFT tried 3 of its lowest paths, and a lower one may exist. Moves between sites, of the spectators too, are taken to be faster than the step.", "known_errors": ["Against 15 barriers of small molecules on Ru, Rh, Ir and NiAl, derived from measurements (three are those of functionals that match molecular beams, one of them RPBE), the mean absolute error was 0.41 eV (46% of the mean size) in rev-vdW-DF2, 0.50 (55%) in r²SCAN+rVV10, 0.35 (39%) in optB88-vdW and 0.16 (18%) in RPBE. On average rev-vdW-DF2 put the 7 from the gas 0.56 eV (77%) too low, the 5 splittings on the surface 0.29 eV (31%) too low and the 3 recombinations 0.28 eV (22%) too high. In rev-vdW-DF2, 29 differences between them of over 0.2 eV (0.87 on average) were 58% off, and 86% had the right sign. So rev-vdW-DF2 missed our pass mark (0.2 eV and 25%, with differences under 50% off and 85% right in sign). RPBE met it. Trends between faces are barely tested. No measured case had a halogen, a precursor or a large ligand, or was on Mo or a silicide.", "That check is of clean faces. Among spectators only two values were checked, water's binding among O on Ru and CO's barrier to burning among O on Rh (with 0.44 of a layer, against the measured 0.5), and the mean absolute error was 0.18 eV (20% of the mean size) in rev-vdW-DF2, 0.33 (37%) in r²SCAN+rVV10, 0.18 (21%) in optB88-vdW and 0.27 (30%) in RPBE. These are too few for a pass.", "A lower arrangement may exist. A fragment that is no step's reactant has seldom had such a start.", "Of 161 random states and tops on covered faces, a search twice as long from another seed found one lower by over 0.1 eV for 29 (18%), by 1.12 eV at most, and only a higher one for 25. It found one for 1 of the 2 that had none.", "In 14 random cases with no spin in the narrower cells, VASP's r²SCAN+rVV10 gave the saddles' heights over their two ends within 0.008 eV of this program's on average (1.0% of their mean size), and 0.04 eV at worst."], "outcome": "The top is a saddle that was converged on DFT's forces, with a negative curvature along its mode. DFT relaxations from its two sides gave the structures before and after it. Those could stop at 0.05 eV/Å, so either may be a shelf and no true minimum.", "top_above_the_reactants_eV": {"covered": {"rev-vdW-DF2": 1.73, "r²SCAN+rVV10": 1.65, "optB88-vdW": 1.87, "RPBE": 2.53, "range": "0.88 eV, 45% of their mean size (0.22 eV without RPBE)"}}, "top_above_the_free_molecule_eV": {"covered": {"rev-vdW-DF2": 1.41, "r²SCAN+rVV10": 1.28, "optB88-vdW": 1.43, "RPBE": 2.75, "range": "1.47 eV, 86% of their mean size (0.15 eV without RPBE)", "signs": "agree"}}, "top_above_the_products_eV": {"covered": {"rev-vdW-DF2": 0.52, "r²SCAN+rVV10": 0.59, "optB88-vdW": 0.47, "RPBE": 0.3, "range": "0.29 eV, 62% of their mean size (0.12 eV without RPBE)"}}, "reaction_energy_eV": {"covered": {"rev-vdW-DF2": 1.21, "r²SCAN+rVV10": 1.06, "optB88-vdW": 1.39, "RPBE": 2.22, "range": "1.16 eV, 79% of their mean size (0.33 eV without RPBE)", "signs": "agree"}, "clean": {"rev-vdW-DF2": 0.33, "r²SCAN+rVV10": 0.28, "optB88-vdW": 0.39, "RPBE": 0.4}}, "rates": {"about": "By transition-state theory, at kT/h over the highest in free energy of the top and the two sides, with no tunnelling, diffusion or count of equivalent paths. Where two fragments meet, a constant is per site, and is to be multiplied by both coverages. The adsorbate's atoms vibrate harmonically on a rigid slab, with imaginary modes and those under 50 cm⁻¹ raised to that, which understates the entropy of what is loosely bound. They leave out the layer's own vibrations and the entropy of its arrangements.", "°C": [200, 300, 400], "forward": {"rev-vdW-DF2_zero_point_change_to_the_top_eV": -0.14, "rev-vdW-DF2_prefactor_over_the_top_at_300_°C_per_s": "4.5e+11", "log10_rate_constant_per_s": {"rev-vdW-DF2": [-5.3, -2.4, -0.3], "r²SCAN+rVV10": [-4.5, -1.7, 0.3], "optB88-vdW": [-6.8, -3.6, -1.3], "RPBE": [-13.8, -9.4, -6.2], "range": [9.3, 7.7, 6.5], "range_without_RPBE": [2.3, 1.9, 1.6]}}, "backward": {"rev-vdW-DF2_zero_point_change_to_the_top_eV": -0.04, "rev-vdW-DF2_prefactor_over_the_top_at_300_°C_per_s": "2.4e+13", "log10_rate_constant_per_s": {"rev-vdW-DF2": [8.2, 9.1, 9.8], "r²SCAN+rVV10": [7.4, 8.5, 9.3], "optB88-vdW": [8.6, 9.5, 10.2], "RPBE": [10.5, 11.0, 11.5], "range": [3.1, 2.5, 2.2], "range_without_RPBE": [1.2, 1.0, 0.9]}}, "from_the_gas": {"about": "Of an ideal gas that is trapped at every collision, and then either leaves or takes this step, on 15 sites a nm². It assumes a free way to where the path begins, which may be a ready hole in the layer, so the real chance may be orders of magnitude lower.", "collisions_per_site_and_s_at_10_Pa": [6500.0, 5900.0, 5400.0], "log10_chance_per_collision_if_the_way_in_is_free": {"rev-vdW-DF2": [-18.7, -16.1, -14.3], "r²SCAN+rVV10": [-17.4, -15.0, -13.3], "optB88-vdW": [-19.0, -16.4, -14.5], "RPBE": [-33.0, -27.9, -24.3], "range": [15.6, 12.9, 11.0], "range_without_RPBE": [1.6, 1.4, 1.2]}}}, "in_rev-vdW-DF2": {"apart": {"CH3CH2I*": "it lies clear of the slab", "CH2CH2I*": "C to 2 Mo", "H*": "H to 3 Mo"}, "along_the_path": {"before": {"eV_against_the_top_on_the_structures_mesh": -1.45, "parting_C1–H2_Å": 1.1, "bonded": "it lies clear of the slab"}, "top": {"eV_against_the_top_on_the_structures_mesh": 0.0, "parting_C1–H2_Å": 1.54, "bonded": "C to 1 Mo; H to 2 Mo"}, "after": {"eV_against_the_top_on_the_structures_mesh": -0.59, "parting_C1–H2_Å": 2.35, "bonded": "C to 1 Mo; H to 3 Mo"}}, "at_the_top": {"bonds_to_the_slab_Å": {"C1–Mo(s)": [2.57], "H2–Mo(s)": [1.82, 2.08]}, "own_bonds_Å": {"C1–H3": 1.1, "C1–H4": 1.09, "C1–C5": 1.49, "C5–H6": 1.09, "C5–H7": 1.09, "C5–I8": 2.25}, "bader_charge_e": -0.37, "bader_charges_e": {"C1": -0.17, "H2": -0.18, "H3": 0.03, "H4": 0.04, "C5": -0.1, "H6": 0.04, "H7": 0.05, "I8": -0.09}, "work_function_eV": {"the_layer_alone": 4.63, "with_it": 5.08}, "wavenumbers_cm-1": "904i 15 24 70 136 193 249 357 447 566 706 841 1021 1072 1092 1142 1246 1408 1421 1639 2978 3049 3062 3137", "to_the_nearest_spectators_Å": ["H4–Cl(l) 2.50", "H6–Cl(l) 2.59", "H7–Cl(l) 2.59"], "structure_Å": "C1 0.00 0.00 2.43; H2 0.72 0.52 1.17; H3 -0.23 1.01 2.78; H4 1.00 -0.28 2.78; C5 -1.00 -1.00 2.88; H6 -2.04 -0.80 2.64; H7 -0.74 -2.04 2.66; I8 -1.06 -1.01 5.13; Mo(s) -0.53 0.09 -0.09; Mo(s) 2.13 0.16 -0.31; Cl(l) 3.24 -0.63 1.74; Cl(l) -4.46 -1.01 1.74; Cl(l) 1.40 -3.16 1.74"}}, "notes": ["CH3CH2I* is bound differently on the clean face (I to 2 Mo), so the two faces' values are of unlike states.", "The clean face's top is no saddle.", "Where a top lies below the reactants or the products, the barrier is only the rise to the higher of those.", "In RPBE the reactant lies above the free molecule at this structure, so barriers and rates from that state mean little there."], "doubts": ["Some of these results are doubtful; see the notes after them."], "notes_on_the_results": {"doubts": ["In rev-vdW-DF2 4 of 5 starts of CH2CH2I* on the clean face didn't stay as they were. The lowest of those became C2H4* + I*, 3.02 eV below the given state, which may be short-lived."]}, "run_times": ["a search for a fragment's layers with the learned potential PET-MAD (80 atoms): 1,005 s on 16 vCPUs (AMD EPYC).", "anneals by molecular dynamics, and relaxations with a learned potential, and not DFT (74 atoms): 76 s on one shared H100.", "relaxations with a learned potential, and not DFT (74 atoms): 2 s on one shared H100.", "rev-vdW-DF2 relaxation of a slab in our DFT code, 5 runs (74 atoms): 46 to 287 s each on 16 vCPUs (AMD EPYC).", "rev-vdW-DF2 single point on a slab in our DFT code, with a search for lower electronic states, 4 runs (74 to 82 atoms): 33 to 620 s each on 16 vCPUs (AMD EPYC, Intel Xeon).", "a search for a fragment's poses with the learned potential PET-MAD (72 atoms): 280 s on 16 vCPUs (AMD EPYC).", "a search for a step's saddles with the learned potential PET-MAD, 2 runs (72 to 82 atoms): 618 to 1,590 s each on 16 vCPUs (AMD EPYC, Intel Xeon).", "a search for a fragment's poses among spectators with the learned potential PET-MAD (82 atoms): 250 s on 16 vCPUs (Intel Xeon).", "rev-vdW-DF2 search for a saddle and its ends in our DFT code, with the learned potential PET-MAD choosing the steps (82 atoms): 3,045 s on 16 vCPUs (Intel Xeon).", "r²SCAN+rVV10 single point on a slab in our DFT code, with a search for lower electronic states, 2 runs (74 to 82 atoms): 185 to 739 s each on 16 vCPUs (AMD EPYC, Intel Xeon).", "optB88-vdW single point on a slab in our DFT code, with a search for lower electronic states, 2 runs (74 to 82 atoms): 51 to 164 s each on 16 vCPUs (AMD EPYC, Intel Xeon).", "RPBE single point on a slab in our DFT code, with a search for lower electronic states, 2 runs (74 to 82 atoms): 33 to 109 s each on 16 vCPUs (AMD EPYC, Intel Xeon).", "rev-vdW-DF2 force constants of an adsorbate by finite differences in our DFT code, 2 runs (82 atoms): 639 to 980 s each on 16 vCPUs (AMD EPYC, Intel Xeon)."]}